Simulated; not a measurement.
{"formula": "BaSiO3", "space_group": "P2_12_12_1", "property": "barrier to an ion's migration", "of": {"ion": "Ba", "charge": 2, "mechanism": "vacancy", "path": "the easiest"}, "method": {"name": "r²SCAN in a supercell, on paths from nudged elastic bands in the learned potential PET-MAD", "program": "The DFT code, with UPET 0.3.1 and ASE 3.30 for the paths", "known_error": "For doubly charged ions in crystals without moments we have compared only four barriers with measurements, which plain r²SCAN missed by 0.1 to 0.3 eV, three of them too low."}, "notes": ["The barrier is the least energy, above the lowest form of one isolated vacancy, at which the hops that were found join into an endless path. The energy to make the vacancy, its binding to other defects, and zero-point motion are left out.", "The supercell has 80 atoms and repeats every 10.8 Å, with the crystal's lattice held. The vacancy is made by removing Ba²⁺, against a uniform background charge, so no polaron goes with it.", "The potential's own figures and the size corrections come from structures that the learned potential PET-MAD relaxed and DFT didn't. The potential was trained on r²SCAN, and has no notion of charge.", "Each energy has its own size correction, for the strain between the defect and its periodic copies, which the potential finds in a cell of 320 atoms. By a sum over point charges, the charge's interaction with its copies makes the barrier too high by about 0.6 eV divided by the static permittivity, which wasn't calculated.", "The search follows a limited number of forms and hops, and can miss a lower path.", "Fixed settings of the search for hops, unless a run says otherwise: BFGS relaxes the defect's forms to 0.015 eV/Å or for 150 steps, whichever comes first. Each hop is first relaxed halfway along, in up to 5 of the roomiest ways past the atoms in between. Only hops that may bear on a barrier, and a few more, get a band, by one of those ways. Another way gets one only if its middle lies below that band's top, so a lower way can be missed. A band starts with 5 to 9 images between its ends, and has springs of 1 eV/Å² and the improved tangent. FIRE moves it to 0.3 eV/Å or for 25 steps, and then, with its top image climbing and looser limits for the others, to 0.04 eV/Å or for 80 steps. A band that passes a resting place is split there. A top image that hasn't settled is then moved on its own, by BFGS. A hop is given up if its ends relax to other places, if over 0.12 eV/Å is left on its top image, or if an atom jumps over 2.2 Å between images. In a larger cell BFGS relaxes each form and saddle to 0.01 eV/Å or for 110 steps, with a saddle kept from moving along its band. Any band still running 120 minutes into the search is stopped, and so is any relaxation at 180 minutes.", "Fixed settings of DFT's correction of a hop: it takes up to 10 quasi-Newton steps, which start from the potential's force constants and move no atom over 0.2 Å. They end once the next is predicted to change the energy by under 0.02 eV, or 0.06 after the last that is allowed, and that change is added. A saddle whose first forces reach 0.15 eV/Å (rms) is also tested by a step off it, if any step is left.", "The remaining notes are on the crystal's structure and ground state.", "A real form can lie above another if it is made at high pressure or temperature. DFT can also misrank two forms, as r²SCAN puts rutile above anatase, and hcp Co above bcc.", "The gap in r²SCAN is typically 20 to 30% too narrow, by our tests."], "values": {"barrier_eV": 0.77, "path_crosses_the_crystal": "along b", "hops_calculated_in_DFT": [{"between": "two Ba sites", "length_Å": 4.41, "saddle_above_the_lowest_form_eV": 0.77}], "neighbours_of_the_moving_ion": {"at_the_limiting_saddle": "3 O at 2.50 to 2.67 Å, 3 more O at 3.03 to 3.19 Å and 2 Si at 3.25 to 3.31 Å", "nearest_other_atom_there": "O at 3.57 Å", "nearest_O_there_had_they_not_moved": "1.88 to 2.77 Å", "nearest_O_when_it_is_on_its_lattice_site": "7 at 2.63 to 3.04 Å"}, "size_correction_in_the_barrier_eV": -0.15, "by_the_learned_potential_alone": {"barrier_eV": 0.85, "energies_along_the_limiting_hop_without_size_correction_eV": [0.02, 0.18, 0.52, 1.0, 0.93, 0.84, 0.52, 0.22, 0.04], "limiting_hop_bows_by_Å": 0.6}}, "structure": {"cell": {"a": 4.589, "b": 5.618, "c": 12.475}, "sites": [["Ba", "4a", 0.229, 0.1867, 0.1426], ["Si", "4a", 0.1759, 0.8004, 0.9266], ["O", "4a", 0.1771, 0.2794, 0.5434], ["O", "4a", 0.2408, 0.0762, 0.904], ["O", "4a", 0.2436, 0.6141, 0.8329]], "relaxed_in": "r²SCAN", "starting_structure": "a calculated one from the Materials Project"}, "ground_state": {"method": "r²SCAN", "program": "dft", "energy_above_hull_meV_per_atom": 15, "magnetic_order": "none"}, "notes_on_the_results": {"notes": ["The potential, which knows no charge, moves other atoms by over 0.7 Å, so r²SCAN also started the charged vacancy without that move. Those atoms ended in about the same places from both starts, which needn't be where the potential has them.", "On the potential's vacancy and saddle, r²SCAN found forces of 0.11 eV/Å (rms). Relaxing them in r²SCAN moved atoms by up to 0.08 Å. That took 1 step for the vacancy and 1 step for the saddle.", "Of 5 candidate hops, the potential has a finished band for 4. With no correction for the cell's size, it has the limiting hop's top at 1.00 eV. The lowest hops that this calculation left to the potential are one of 4.29 Å, with its top at 1.49 eV; one of 4.61 Å, at 1.63 eV; one of 4.59 Å along a, at 1.70 eV. Those with no finished band include one of 5.62 Å along b, whose roughly relaxed middle lies at 2.93 eV.", "By the potential alone, on structures that it relaxed and with its size corrections, joining hops into one network in the ab plane takes 0.50 eV more than its own easiest path.", "Joining hops into one network in all three directions takes 1.22 eV, by a calculation that rests partly on structures which only the potential relaxed.", "In the supercell the potential has 1.00 eV for the saddle that limits its own easiest path, and on the same structures, with no atom moved, a second potential, PET-OMat, has 0.91 eV.", "The remaining notes are on the crystal's structure and ground state.", "The crystal lies 15 meV per atom above another structure of this formula, one from the Materials Project in space group C2/c."]}, "run_times": {"this_property": ["The learned potential PET-MAD, relaxations and nudged elastic bands for a vacancy's hops, then single points of the smaller cell in PET-OMat (79 atoms, at least 4 paths, minima and saddles relaxed again with 319 atoms): 12 min on 16 vCPUs (AMD EPYC).", "The learned potential PET-MAD, finite-difference Hessian to precondition DFT's steps, 3 runs (79 atoms): 63 s to 1.8 min each on 4 vCPUs, summing to 4.7 min.", "r²SCAN single point, 9 runs (79 atoms, 1 k-point, charged cell): 21 to 30 s each on 4 vCPUs (AMD EPYC), summing to 4.0 min.", "Together these used 3.8 vCPU-hours."]}}